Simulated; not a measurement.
{"formula": "Ba2MoO5", "space_group": "P1", "property": "effective masses", "method": {"name": "r²SCAN without spin–orbit coupling or phonons, as the bare bands' conductivity masses, averaged over each edge's carriers at 300 K", "program": "The DFT code and BoltzTraP2 26.3.1"}, "notes": ["A carrier's mass is the harmonic mean over directions.", "The distance to the next band is the least at one k-point, among the states within 0.1 eV of the edge.", "Values are capped at 50 mₑ. A heavier mass is only rough, and the interpolation's noise can make it far too light.", "Coordinates of k are in the reciprocal axes of the conventional cell.", "The remaining notes are on the crystal's structure and ground state.", "The gap in r²SCAN is typically 20 to 30% too narrow, by our tests."], "caution": "Some of these results are doubtful; see the notes after them.", "values": {"electron_mass_mₑ": 6.9, "electron_masses_by_direction_mₑ": {"along a": 3.2, "along b": 9.4, "along c": "over 50"}, "electron_density_of_states_mass_mₑ": 7.1, "effective_density_of_conduction_states_at_300_K_per_cm3": 4.7e+20, "conduction_bottom_at": "Γ", "distance_to_the_next_conduction_band_eV": 0.0, "hole_mass_mₑ": 7.7, "hole_masses_by_direction_mₑ": {"along a": 2.6, "along c": "over 50", "along b": "over 50"}, "hole_density_of_states_mass_mₑ": 15, "effective_density_of_valence_states_at_300_K_per_cm3": 1.5e+21, "valence_top_at": "near k = (0.46, 0.28, 0.11)", "distance_to_the_next_valence_band_eV": 0.0}, "structure": {"cell": {"a": 4.436, "b": 11.704, "c": 11.982, "alpha": 90, "beta": 90.26, "gamma": 90.21}, "sites": [["Ba", "1a", 0, 0, 0], ["Ba", "1a", 0.0018, 0.0304, 0.3561], ["Ba", "1a", 0.0064, 0.53, 0.2794], ["Ba", "1a", 0.0198, 0.5007, 0.6353], ["Ba", "1a", 0.5083, 0.2306, 0.1346], ["Ba", "1a", 0.5209, 0.7013, 0.8562], ["Ba", "1a", 0.5223, 0.2012, 0.779], ["Ba", "1a", 0.5331, 0.7308, 0.5002], ["Mo", "1a", 0.1089, 0.929, 0.695], ["Mo", "1a", 0.4198, 0.8022, 0.1953], ["Mo", "1a", 0.4245, 0.3026, 0.4403], ["Mo", "1a", 0.9354, 0.4287, 0.9403], ["O", "1a", 0.0115, 0.8873, 0.5569], ["O", "1a", 0.0146, 0.8332, 0.8061], ["O", "1a", 0.0149, 0.1179, 0.1749], ["O", "1a", 0.021, 0.5733, 0.9057], ["O", "1a", 0.0226, 0.0733, 0.7291], ["O", "1a", 0.0281, 0.618, 0.4603], ["O", "1a", 0.0247, 0.8067, 0.1957], ["O", "1a", 0.0287, 0.3331, 0.8292], ["O", "1a", 0.0295, 0.3083, 0.4399], ["O", "1a", 0.0326, 0.3876, 0.0785], ["O", "1a", 0.504, 0.9239, 0.696], ["O", "1a", 0.5073, 0.1579, 0.4064], ["O", "1a", 0.5111, 0.1128, 0.9597], ["O", "1a", 0.508, 0.658, 0.2298], ["O", "1a", 0.5139, 0.8979, 0.3067], ["O", "1a", 0.5174, 0.3976, 0.3284], ["O", "1a", 0.5162, 0.8441, 0.0575], ["O", "1a", 0.5225, 0.6134, 0.6753], ["O", "1a", 0.5251, 0.3447, 0.578], ["O", "1a", 0.5402, 0.4228, 0.9394]], "relaxed_in": "r²SCAN", "starting_structure": "a calculated one from the Alexandria database"}, "ground_state": {"method": "r²SCAN", "program": "dft", "energy_above_hull_meV_per_atom": 77, "magnetic_order": "none"}, "notes_on_the_results": {"notes": ["Electrons, whose edge lies at Γ: 3.16 mₑ along a, 9.37 along b and 88 along c, with a harmonic mean of 6.90. Their density-of-states mass, with all bands and valleys, is 7.10 mₑ. At the edge's own wavevector, the next band lies 0.02 eV higher. Among the states within 0.1 eV of the edge, that vertical distance falls to zero.", "Holes, whose edge lies at a point near k = (0.46, 0.28, 0.11): 2.59 mₑ along a, 300 along c and 620 along b, with a harmonic mean of 7.66. Their density-of-states mass, with all bands and valleys, is 15.2 mₑ. At the edge's own wavevector, the next band lies 0.01 eV lower. Among the states within 0.1 eV of the edge, that vertical distance falls to zero.", "The remaining notes are on the crystal's structure and ground state.", "The crystal lies 77 meV per atom above another structure of this formula, one built by analogy with a form of Ba₂IrO₅, in space group Pna2_1."], "on_the_method": {"known_error": "We have no test on bands as narrow as its electrons' and holes', whose masses depend strongly on the functional, and whose real carriers often hop as small polarons."}}, "run_times": {"this_property": ["r²SCAN single point with band energies, 6 runs (32 atoms, 16 k-points): from 14 s (bands at 1 k-point) to 2.6 min (bands at 320 k-points) on 16 vCPUs (AMD EPYC), summing to 10 min.", "BoltzTraP2, band interpolation and Boltzmann transport (32 atoms, 20 bands, 482 irreducible k-points): 6 s on 4 vCPUs (AMD EPYC).", "Together these used 2.7 vCPU-hours."]}}